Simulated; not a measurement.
{"formula": "BaGaON", "space_group": "Pca2_1", "property": "electronic permittivity and Born charges", "method": {"name": "HSE06 perturbation theory, with the ions held, on the structure from r²SCAN", "program": "dft", "known_error": "In our tests of HSE06 on 19 crystals without moments, the electronic permittivity was typically 2% from the measured one, and at worst 35% too low."}, "notes": ["The indices and the reflectance, at normal incidence, hold well below the gap and above the vibrations, and the polarisability is by Clausius and Mossotti's relation. A single permittivity is a mean over directions, and the single index and the reflectance follow from the mean electronic permittivity. The principal indices are listed lowest first, and the birefringence is their spread.", "Tensors have x along a and y in the plane of a and b, and a Born tensor is that of the atom at its site's listed position, with a row for each direction of the field.", "The structure's stability wasn't tested in HSE06.", "The remaining notes are on the crystal's structure and ground state.", "The gap in r²SCAN is typically 20 to 30% too narrow, by our tests."], "structure": {"cell": {"a": 6.046, "b": 7.736, "c": 5.535}, "sites": [["Ba", "4a", 0.0428, 0.1783, 0], ["Ga", "4a", 0.0909, 0.5874, 0.0031], ["O", "4a", 0.0372, 0.8357, 0.0093], ["N", "4a", 0.1438, 0.5227, 0.6744]], "relaxed_in": "r²SCAN", "starting_structure": "a calculated one from the Open Quantum Materials Database"}, "values": {"electronic_permittivity": 4.41, "refractive_index": 2.1, "principal_refractive_indices": [2.067, 2.1, 2.129], "birefringence": 0.062, "reflectance_below_the_gap": 0.126, "electronic_polarisability_Å3_per_formula_unit": 8.21, "electronic_permittivity_tensor": [[4.27, 0, 0], [0, 4.53, 0], [0, 0, 4.41]], "born_charges_e": [{"site": "Ba", "mean": 2.76, "tensor": [[2.38, -0.16, 0.01], [-0.04, 3.26, 0.09], [-0.01, 0.06, 2.64]]}, {"site": "Ga", "mean": 2.51, "tensor": [[2.66, -0.01, 0], [0.02, 2.16, -0.12], [-0.03, -0.05, 2.71]]}, {"site": "O", "mean": -2.58, "tensor": [[-2.09, 0.26, -0.01], [0.09, -3.28, 0.04], [0.03, -0.08, -2.37]]}, {"site": "N", "mean": -2.69, "tensor": [[-2.95, -0.23, 0.02], [-0.15, -2.14, -0.02], [0.11, 0, -2.98]]}]}, "ground_state": {"method": "r²SCAN", "program": "dft", "energy_above_hull_meV_per_atom": 68, "magnetic_order": "none"}, "run_times": {"this_property": ["HSE06 single point (16 atoms, 24 k-points): 25 s on 16 vCPUs (Intel Xeon).", "HSE06 DFPT permittivity and Born charges with their ground state (16 atoms, 24 k-points, further k-points of its own for the field's response): 4.7 min on 16 vCPUs (Intel Xeon).", "Together these used 82 vCPU-minutes."]}}